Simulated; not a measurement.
{"formula": "AlOCl", "space_group": "Pca2_1", "property": "relaxed structure and formation energy", "method": {"name": "r²SCAN+rVV10", "program": "dft", "known_error": "On layered crystals in our tests, it missed measured formation enthalpies by 0.08 eV per atom and volumes by 1.9% on average. Its competing phases and elements may have used one too. Put on one zero, their energies agreed within 0.13 meV per atom in nine of ten, but about one magnetic run in fifty ended in another state."}, "notes": ["A learned potential took the relaxation's first steps, and DFT finished it. No distortion of lower symmetry was looked for, except any that an order of spins or orbitals brings, so the crystal may be unstable against one.", "The hull is built from a list of measured and predicted phases of these elements, in the same method. Most of those were relaxed by a learned potential and then loosely by DFT, which in a few left the potential's cell as it was.", "The formation energy is relative to fcc Al, O₂ molecules and Cl₂ molecules.", "The gap in r²SCAN+rVV10 is typically 20 to 30% too narrow, by our tests."], "values": {"formation_energy_eV_per_atom": -2.657, "energy_above_hull_meV_per_atom": 40, "cohesive_energy_eV_per_atom": 5.29, "band_gap_eV": 4.77, "gap_is_direct": true, "least_direct_gap_eV": 4.77, "density_g_per_cm3": 2.37, "volume_Å3_per_atom": 18.35, "magnetic_order": "none", "dimensions_of_bonding": 2, "is_polar": true, "nearest_neighbours_Å": {"Al–O": 1.78, "Al–Cl": 2.07}, "neighbours": {"Al": "3 O (1 at 1.78 and 2 at 1.80 Å) and 1 Cl at 2.07 Å [AlO₃Cl tetrahedron, angles 103 to 121°]", "O": "3 Al (1 at 1.78 and 2 at 1.80 Å)", "Cl": "1 Al at 2.07 Å"}, "shortest_distances_of_other_pairs_Å": {"Al–Al": 3.03}, "lowest_mixture_of_other_formulas": [{"formula": "Al2O3", "space_group": "R-3c", "share_of_atoms": 0.556, "formation_energy_eV_per_atom": -3.369, "structure_is_from": "the Materials Project"}, {"formula": "AlCl3", "space_group": "C2/m", "share_of_atoms": 0.444, "formation_energy_eV_per_atom": -1.856, "structure_is_from": "the Materials Project"}], "energy_above_that_mixture_meV_per_atom": 40}, "measured": ["Measured on AlOCl (Pmmn): density 2.6 g/cm³ (powder, X-ray density, X-ray diffraction).", "Measured on AlClO (Pmmn): formation enthalpy -794.8 kJ/mol (powder, 298 K, solution calorimetry).", "Measured on AlOCl (orthorhombic): formation enthalpy -793.3 kJ/mol (298 K).", "Measured on AlOCl (orthorhombic): formation enthalpy -793.3 kJ/mol, or -2.741 eV/atom (298 K).", "Measured on AlClO (Pmmn): volume 16.71 Å³/atom (diffraction)."], "structure": {"cell": {"a": 5.491, "b": 8.154, "c": 4.918}, "sites": [["Al", "4a", 0.0884, 0.0986, 0], ["O", "4a", 0.1266, 0.0405, 0.3472], ["Cl", "4a", 0.006, 0.6637, 0.3947]], "relaxed_in": "r²SCAN+rVV10", "before_relaxation": {"source": "a calculated one from the Materials Cloud three-dimensional crystals database, as copied in the data set Massive Atomic Diversity", "space_group": "Pca2_1", "cell": {"a": 5.538, "b": 8.546, "c": 4.946}, "sites": [["Al", "4a", 0.0892, 0.0942, 0], ["O", "4a", 0.1272, 0.0377, 0.3469], ["Cl", "4a", 0.0022, 0.6774, 0.3981]]}}, "notes_on_the_results": {"notes": ["Through its 3 O and 1 Cl, Al shares corners with 6 Al (Al–O–Al 116 to 124°).", "The strongest bonds, judged by their lengths, form layers, and the shortest contact between those is Cl–Cl at 3.63 Å.", "Another structure of this formula, one from the Materials Project in space group Pmmn, lies 35 meV per atom below the crystal. That structure has a formation energy of −2.692 eV per atom and 14.7 Å³ per atom, and is listed with 6 atoms in its primitive cell. On its own mesh of k-points, that structure's gap is 6.7 eV in r²SCAN+rVV10. The Materials Project or the COD lists a sample in that space group.", "No moments survive from a start with parallel spins.", "The band gap is direct, at Γ."]}, "run_times": {"relaxation_and_ground_state": ["r²SCAN+rVV10 single point (12 atoms, 36 k-points, spin-polarised): 14 s on 4 vCPUs (AMD EPYC).", "r²SCAN+rVV10 relaxation (12 atoms, 36 k-points, 7 steps): 19 s on 4 vCPUs (AMD EPYC).", "r²SCAN+rVV10 relaxation (12 atoms, 180 k-points, 2 steps): 14 s on 16 vCPUs (Intel Xeon).", "r²SCAN+rVV10 single point with band energies (12 atoms, 54 k-points, bands at 72 k-points): 9 s on 16 vCPUs (AMD EPYC).", "r²SCAN+rVV10 single point with band energies (12 atoms, 54 k-points, bands at 14 k-points): 11 s on 4 vCPUs (AMD EPYC).", "Together these used 9.1 vCPU-minutes."]}}